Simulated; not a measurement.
{"formula": "Ba3Au3Al", "space_group": "C2/m", "property": "plasma frequency and Fermi velocity", "method": {"name": "r²SCAN", "program": "The DFT code and BoltzTraP2 26.3.1", "known_error": "In our tests on 28 metals, its plasma frequencies missed the measured ones by 13% in the median and were mostly too high, most of all in the magnets Fe and FeSn, at 1.7 and 2.6 times the measured."}, "notes": ["BoltzTraP2 interpolated the bands from 2881 irreducible k-points. The sums over the Fermi surface are at 300 K, without spin–orbit coupling. The plasma frequency is Drude's, unscreened. All electrons are taken to have one mean free path λ, which isn't calculated. Correlations that make electrons heavier are left out."], "values": {"plasma_frequency_eV": 2.41, "rms_fermi_velocity_1e5_m_per_s": 3.35, "resistivity_times_mean_free_path_1e-16_ohm_m2": 30.8, "lowest_plasma_frequency_eV": 1.72, "highest_plasma_frequency_eV": 2.92, "resistivity_times_mean_free_path_along_best_axis_1e-16_ohm_m2": 22.9, "resistivity_times_mean_free_path_along_worst_axis_1e-16_ohm_m2": 50.3}, "structure": {"cell": {"a": 12.569, "b": 4.605, "c": 16.269, "beta": 110.92}, "sites": [["Ba", "4i", 0.0152, 0, 0.3891], ["Ba", "4i", 0.0964, 0, 0.9195], ["Ba", "4i", 0.239, 0, 0.2318], ["Au", "4i", 0.3304, 0, 0.4523], ["Au", "4i", 0.3859, 0, 0.9228], ["Au", "4i", 0.4475, 0, 0.7483], ["Al", "4i", 0.2615, 0, 0.5884]], "relaxed_in": "r²SCAN", "starting_structure": "a calculated one from the Alexandria database"}, "ground_state": {"method": "r²SCAN", "program": "dft", "energy_above_hull_meV_per_atom": 52, "magnetic_order": "none"}, "notes_on_the_results": {"notes": ["The plasma frequency is 2.92 eV at 12° from the normal to the ab plane, 2.42 along b and 1.72 at 12° from a, with a root mean square of 2.41. On their own k-mesh, these sums have 0.62 states per eV and atom at the Fermi level.", "The resistivity times λ is 22.9 × 10⁻¹⁶ Ω m² at 10° from the normal to the ab plane, 29.4 along b and 50.3 at 10° from a, with a harmonic mean of 30.8."]}, "run_times": {"this_property": ["r²SCAN single point with band energies, 11 runs (14 atoms, 120 k-points): from 17 s (bands at 148 k-points) to 2.0 min (bands at 960 k-points) on 16 vCPUs, summing to 13 min.", "BoltzTraP2, band interpolation and Boltzmann transport, 5 runs (14 atoms, 8 bands): from 3 s (58 irreducible k-points) to 47 s (2,881 irreducible k-points) on 4 vCPUs (AMD EPYC), summing to 63 s.", "Together these used 3.5 vCPU-hours."]}}